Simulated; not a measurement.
{"formula": "CuPdF6", "space_group": "R-3", "property": "magnetic ordering temperature, exchange couplings and magnons", "method": {"name": "r²SCAN fit to collinear orders' energies, with a classical Monte Carlo", "program": "The DFT code and UppASD 6.0.2", "known_error": "On insulators in our tests, it came within a quarter of the measured ordering temperature for 8 of 17, and was mostly too high."}, "notes": ["The couplings are from the energies of collinear orders, with the relaxed crystal held. 18 runs were made, in cells of up to 32 atoms. The k-meshes have 48 to 108 points.", "The Curie–Weiss temperature is much rougher than an ordering temperature, and can have the wrong sign where couplings compete.", "With the same couplings, quantum spins S would have mean-field and Curie–Weiss temperatures (S + 1)/S times as large as these classical ones.", "The remaining notes are on the crystal's structure and ground state.", "r²SCAN can choose the wrong magnetic order, or give one to a crystal that really has none."], "caution": "Some of these results are doubtful; see the notes after them.", "values": {"curie_temperature_K": null}, "structure": {"cell": {"a": 4.925, "c": 13.608}, "sites": [["Cu", "3a", 0, 0, 0], ["Pd", "3b", 0, 0, 0.5], ["F", "18f", 0.0042, 0.3579, 0.2494]], "relaxed_in": "r²SCAN", "starting_structure": "a calculated one from the Materials Cloud three-dimensional crystals database, as copied in the data set Massive Atomic Diversity"}, "ground_state": {"method": "r²SCAN", "program": "dft", "energy_above_hull_meV_per_atom": 0, "magnetic_order": "ferromagnetic"}, "notes_on_the_results": {"notes": ["The fit is too poor for any of the figures below to be given as a value. Such a misfit comes from couplings of more than two spins, from orbitals that are filled differently in different orders, or from longer couplings than could be fitted.", "They are fitted to E = −Σ J e·e over pairs of unit vectors, so a positive J favours parallel spins. There are 6 couplings, out to 8.8 Å, which take in those of longer bonds. Of the couplings, 5 are too small to tell from none, and taken as none. The fit misses the energies by 9.6 meV per spin, where those energies span 70 meV per spin. The spins are Cu 1.0 μB, by the orders' net moments.", "The chief couplings in meV, each with the first atom's number of such neighbours: Cu–Cu +9.0 (6 at 7.27 Å).", "All of one atom's couplings add up to: Cu +54.3 meV.", "In the model this order is stable against every small turn, so no spiral, canting or other order lies lower.", "In a classical Monte Carlo (UppASD) it orders at 155 K, against 210 K in mean field. The Curie–Weiss temperature is +210 K.", "Magnons, by UppASD's linear spin-wave theory without anisotropy: their band is 217 meV wide, and the stiffness D of ħω = Dq² is 950 meV Å², the geometric mean of three principal values that run from 880 to 1100. That is an exchange stiffness A of 4.0 pJ/m.", "The remaining notes are on the crystal's structure and ground state.", "A distortion to a lower symmetry strains the crystal by up to 2.7% and shifts atoms by up to 0.04 Å, which is averaged out in the structure that is given.", "Without a U, the gap in r²SCAN of a compound with moments on an open d shell can be several times too narrow."]}, "run_times": {"this_property": ["r²SCAN single point, 2 runs (16 atoms, 108 k-points, spin-polarised): 42 to 57 s each on 4 vCPUs (Intel Xeon).", "r²SCAN single point, 16 runs (spin-polarised): from 10 s (16 atoms, 108 k-points) to 14 min (32 atoms, 60 k-points) on 16 vCPUs, summing to 35 min.", "UppASD, classical Heisenberg Monte Carlo temperature scan with the model's ground state and spin waves (1 spin and 3 couplings per cell, supercells of some thousands of spins): 15 s on 16 vCPUs (Intel Xeon).", "Together these used 9.5 vCPU-hours."]}}